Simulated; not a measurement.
{"formula": "La2FeB10", "space_group": "Pbam", "property": "magnetic moments under pressure", "method": {"name": "r²SCAN, from cells of slightly less and more volume with the shape and atoms relaxed, at 0 K", "program": "dft", "known_error": "In our tests of r²SCAN on three strongly magnetic metals, the net moment's fall with pressure was within 12% of the measured one in two of them, but three times too small in YFe₂, and in 29 crystals whose d ln m/d ln V was 1 or more, another meta-GGA found no magnetic order in half, and typically differed by a factor of two in the rest."}, "notes": ["The remaining notes are on the crystal's structure and ground state.", "r²SCAN can give a metal moments that are too large, or that the real one lacks, and can choose the wrong order."], "structure": {"cell": {"a": 5.694, "b": 11.345, "c": 4.229}, "sites": [["La", "4g", 0.1989, 0.3645, 0], ["Fe", "2b", 0, 0, 0.5], ["B", "4h", 0.0374, 0.1869, 0.5], ["B", "4h", 0.1286, 0.5409, 0.5], ["B", "4h", 0.1545, 0.697, 0.5], ["B", "8i", 0.2023, 0.1127, 0.2033]], "relaxed_in": "r²SCAN", "starting_structure": "a calculated one from the Alexandria database"}, "values": {"log_moment_slope_with_log_volume": 2.38, "hydrostatic_bulk_modulus_GPa": 183}, "ground_state": {"method": "r²SCAN", "program": "dft", "energy_above_hull_meV_per_atom": 0, "magnetic_order": "antiferromagnetic"}, "notes_on_the_results": {"notes": ["With 2% less and more volume (steps of 0.02 in ln V), and the shape and atoms relaxed, in the same magnetic order, the pressure changes by +3.80 and −3.52 GPa, which is a bulk modulus of 183 GPa. Each 1% of volume changes a by 0.34%, b by 0.34% and c by 0.32%.", "The integral of the spin density's size, which is 0.13 μB per atom, changes by −4.78% when squeezed and by +4.74% when stretched, so d ln m/d ln V is 2.38."]}, "run_times": {"this_property": ["r²SCAN relaxation in a fixed cell, 6 runs (52 atoms, 162 k-points, spin-polarised): from 2.6 min (2 steps) to 5.6 min (4 steps) on 16 vCPUs (AMD EPYC), summing to 24 min."]}}